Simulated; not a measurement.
{"formula": "CuAg2Zn3", "space_group": "Cmmm", "property": "Bader charges", "method": {"name": "r²SCAN, with Bader's analysis of the density", "program": "our DFT code", "known_error": "In our tests on over 100 crystals, our DFT code's and VASP's mean charges of an element differed by 0.01 e in the median, and by about 0.3 e at most, in perchlorates, where our DFT code's match a calculation with all the electrons."}, "notes": ["Sites are numbered by element in the order of the structure's list, and are given only where an element's atoms differ by 0.05 e or more.", "A Bader charge is not an oxidation state: in a salt it's usually smaller, and in an alloy it also counts how the atoms share the space.", "Our own script averages the atoms' charges, and gives any maximum of the density on a bond between two like atoms of a non-metal or metalloid to those atoms.", "Electrons between the atoms, as in an electride, count as an atom's unless the density has a maximum there."], "values": {"mean_charges_e": {"Cu": -0.19, "Ag": -0.29, "Zn": 0.25}, "charges_of_unlike_sites_e": {"Ag1": -0.34, "Ag2": -0.25, "Ag3": -0.28}, "mean_basin_volumes_Å3": {"Cu": 13.3, "Ag": 17.5, "Zn": 12.9}}, "structure": {"cell": {"a": 4.289, "b": 12.916, "c": 6.287}, "sites": [["Cu", "4i", 0, 0.3421, 0], ["Ag", "2a", 0, 0, 0], ["Ag", "2d", 0, 0, 0.5], ["Ag", "4j", 0, 0.3348, 0.5], ["Zn", "4l", 0, 0.5, 0.2417], ["Zn", "8n", 0, 0.1765, 0.2223]], "relaxed_in": "r²SCAN", "starting_structure": "a calculated one from the Alexandria database"}, "ground_state": {"method": "r²SCAN", "program": "our DFT code", "energy_above_hull_meV_per_atom": 35, "magnetic_order": "none"}, "run_times": {"this_property": ["Our DFT code, r²SCAN single point with Bader charges (12 atoms, 480 k-points): 52 s on 4 vCPUs (AMD EPYC)."]}}